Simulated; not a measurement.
{"formula": "GaC4N2H4Cl3", "space_group": "C2/c", "property": "lattice thermal conductivity", "of": {"temperature_K": 600}, "method": {"name": "the phonons' Boltzmann equation with three-phonon, four-phonon and isotope scattering, and wave-like tunnelling between branches, on forces from r²SCAN+rVV10", "program": "The DFT code, phono3py 4.13 and FourPhonon 1.3, with our own scripts for the force constants", "known_error": "In our tests near 300 K, some in PBEsol, crystals that were too anharmonic for this method or had imaginary modes came out at 0.3 to 4 times the measured value."}, "notes": ["An element's sites are numbered in the order in which the structure lists them.", "Wavevectors q are in the reciprocal axes of the conventional cell.", "The remaining notes are on the crystal's structure and ground state.", "The gap in r²SCAN+rVV10 is typically 20 to 30% too narrow, by our tests."], "caution": "Some of these results are doubtful; see the notes after them.", "structure": {"cell": {"a": 10.996, "b": 6.298, "c": 11.473, "beta": 101.4}, "sites": [["Ga", "4e", 0, 0.2205, 0.25], ["C", "8f", 0.1699, 0.0883, 0.4858], ["C", "8f", 0.2367, 0.3966, 0.4139], ["N", "8f", 0.1572, 0.2345, 0.4002], ["H", "8f", 0.1062, 0.0445, 0.9737], ["H", "8f", 0.2259, 0.4844, 0.8446], ["Cl", "4e", 0, 0.8728, 0.25], ["Cl", "8f", 0.1098, 0.3799, 0.135]], "relaxed_in": "r²SCAN+rVV10", "starting_structure": "a measured one from the Crystallography Open Database"}, "values": {"conductivity_W_per_m_K": null}, "ground_state": {"method": "r²SCAN+rVV10", "program": "dft", "energy_above_hull_meV_per_atom": 205, "magnetic_order": "none"}, "notes_on_the_results": {"notes": ["The conductivity isn't settled, since the calculation gives its phonons a mean width of 35.2% of their frequencies, counting none as over 100%, which is too wide for the method, whose limit is 8%. That width may be the method's error, since the crystal has stiff bonds, with phonons up to 3207 cm⁻¹, and where such bonds swing, as in a molecular ion, this method can overstate four-phonon scattering. Without four-phonon scattering, whose calculated rates are unsure once they are so high, the mean width would be 4.4%. The fitted force constants give no imaginary phonon.", "Much of the heat would pass by tunnelling between modes, which this method overestimates in a crystal of weakly bound layers, chains or molecules. The solution itself came to 1.49 W/(m K), as a mean over directions. That and the figures below may be far off, and count as no values. In our tests, crystals that were too anharmonic mostly came out at 0.4 to 0.9 times their measured conductivities, but CuI at 4 times. The force constants were fitted to the forces in 70 randomly displaced supercells, with Born charges found by perturbation theory with r²SCAN.", "By direction, the solution came to 1.09 W/(m K) along a, 1.86 along b and 1.36 along c, and its principal values are 0.88, 1.74 and 1.86. The lowest lies 30° from a. The lowest isn't settled, since much of it is tunnelling between modes, which this method overestimates across weakly bound layers or chains. The middle principal value, 1.74, may be too high, since 81% of it is tunnelling between modes, which this method overestimates across weakly bound chains or molecules.", "The heat capacity is 2.11 MJ/(m³ K). In displacements as large as classical thermal motion's, the cubic forces are 17% of the harmonic ones. The strongest bonds set that figure, which says little of a loosely held atom. Over all the modes, most of which carry little heat, the phonons' widths are on average 35.2% of their frequencies, and would be 4.4% without four-phonon scattering. Four-phonon collisions make 57% of the scattering of those that carry the heat.", "Half of the heat is carried by phonons below 41 cm⁻¹, and nine tenths below 209, in a spectrum that reaches 3207 and whose widest gap runs from 1643 to 3196. Half is carried by free paths of over 0.98 nm, in modes that hold 1.3% of the heat capacity. Half is carried by phonons that are faster than 2.5 km/s, and half by those that live longer than 0.43 ps. These medians follow whichever modes still carry the heat, so more scattering can raise them.", "By frequency, in steps of 25 cm⁻¹ from zero, the shares of the heat are 17, 38, 11, 2, 6, 3, 5, 5, 8 and 3%, with 3% above 250. By branch, counted from the lowest at each wavevector, the first 6 carry 16, 30, 9, 5, 5 and 1%, and the other 78 together 34%.", "These are the 8 modes with the largest shares of the heat on this mesh of 210 wavevectors, each with its number of equivalent wavevectors, its frequency, speed and lifetime, and their joint share: branch 2 at q = (1/5, 1/7, −1/3), ×4, 26 cm⁻¹, 4.9 km/s, 1.5 ps, 7.8%; branch 2 at q = (1/5, 0, −1/3), ×2, 26 cm⁻¹, 4.9 km/s, 1.1 ps, 3.8%; branch 2 at q = (1/5, 2/7, −1/3), ×4, 27 cm⁻¹, 4.8 km/s, 1.0 ps, 3.8%; branch 2 at q = (0, 0, 1/3), ×2, 19 cm⁻¹, 2.5 km/s, 2.6 ps, 2.5%; branch 2 at q = (1/5, 0, 1/3), ×2, 20 cm⁻¹, 2.4 km/s, 3.7 ps, 2.2%; branch 3 at q = (1/5, 0, −1/3), ×2, 30 cm⁻¹, 2.7 km/s, 1.8 ps, 1.9%; branch 3 at q = (1/5, 1/7, 0), ×4, 31 cm⁻¹, 5.2 km/s, 0.35 ps, 1.9%; branch 2 at q = (1/5, 0, 0), ×2, 15 cm⁻¹, 2.8 km/s, 2.2 ps, 1.5%. The modes nearest Γ also stand for the longer waves that the mesh misses, so their shares, and those of the lowest frequencies, depend on the mesh. The four-phonon rates are sampled at random, so the lifetime and share of a mode that is scattered mostly that way can be far off.", "It would be 38% higher without four-phonon scattering, the same with one isotope of each element, and the same by relaxation times. Tunnelling between modes gives 90% of it, or 1.3 W/(m K), which is left out of the shares of the heat above. In grains of 100 nm, whose walls scatter every phonon, it is 1.49 W/(m K), or 100% as much. That includes 1.3 W/(m K) of tunnelling, which was calculated again with the walls' scattering added to the modes' widths. Of the heat in those grains, tunnelling aside, half is carried below 42 cm⁻¹ and nine tenths below 210, and the lowest three branches carry 54%. Tunnelling isn't calculated again for the mean values without four-phonon scattering and with one isotope of each element, but is held at 1.3 W/(m K).", "By the fitted force constants, the lowest optical mode at Γ is 47 cm⁻¹, with 64% of its kinetic energy on Cl (41% on Cl1 and 23% on Cl2) and 27% on Ga; and the lowest mode of the waves that double the cell, at q = (1/2, 1/2, 1/2), is 23 cm⁻¹, with 40% of its kinetic energy on Cl (25% on Cl2 and 15% on Cl1), 29% on Ga, 18% on C and 11% on N. Under 40 cm⁻¹ the fit can be off by tens of cm⁻¹, and can hide a weak instability. A mode can be low because its atoms are heavy, so these shares needn't show which atom is held most loosely.", "At 600 K its phonons are strongly damped. Heat then also shifts their frequencies, which is left out, and can change the value by a third or more. The widths and the four-phonon share may be too high, and the conductivity too low, since the crystal has stiff bonds, with phonons up to 3207 cm⁻¹, and where such bonds swing, as in a molecular ion, this method can overstate four-phonon scattering. Hydrogen's zero-point motion is large, and its effect on the force constants is left out. In our test, r²SCAN gave LiH 1.5 times its measured conductivity, and NaH 3 times a pressed pellet's.", "A separate calculation of its harmonic spectrum, by frozen waves, found no imaginary mode at its own wavevectors."]}, "run_times": {"this_property": ["Drawing of randomly displaced supercells: 3 s on 4 vCPUs (AMD EPYC).", "r²SCAN+rVV10 single point, 74 runs: from 6 s (84 atoms, 2 k-points) to 36 s (140 atoms, 6 k-points) on 16 vCPUs, summing to 14 min.", "r²SCAN DFPT permittivity and Born charges with their ground state (28 atoms, 24 k-points, further k-points of its own for the field's response): 15 s on 16 vCPUs (AMD EPYC).", "phono3py and FourPhonon, phonon Boltzmann transport with three-phonon scattering and randomly sampled four-phonon processes, after a fit of force constants to given forces (28 atoms, 210 three-phonon q-points): 14 min on 16 vCPUs (AMD EPYC).", "Together these used 7.7 vCPU-hours."]}}